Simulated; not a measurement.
{"material": "GaN with Sr on 4.17% of the cation sites and Hf on 4.17% of the cation sites, stress-free", "series": ["GaN with 2 X on cation sites and 2 Hf on cation sites, in a cell of 48 formula units, stress-free: the element X changes", "GaN with 2 Sr on cation sites and 2 X on cation sites, in a cell of 48 formula units, stress-free: the element X changes", "GaN with n Sr on cation sites and n Hf on cation sites, in a cell of 48 formula units, stress-free: the number n changes"], "method": "Plane-wave PAW DFT in our DFT code, with static nuclei, in a neutral periodic cell of 48 formula units, Ga44Sr2Hf2N48. Structures were searched with the learned potential PET-MAD, which also proposed the steps, and relaxed on r²SCAN+rVV10's forces at the k-point (¼, ¼, ¼). Values in r²SCAN, PBEsol and LDA are each relaxed again in that functional, on its own lattice, and HSE06's are single points on the r²SCAN+rVV10 structures. Energies, gaps and charges are taken on four k-points that include Γ, after a search for lower electronic states, which also tries spin in the main method, and in the others if the gap is narrow. A gap is between the last filled and the first empty level there, a defect's included. The smooth cutoff is centred at 570 eV, or 510 eV in HSE06. The cell's size and c/a are free, and it keeps its hexagonal or cubic shape. The cations are in one fixed quasi-random arrangement. Coordinations are Hoppe's effective ones, with their weighted bond lengths. The layered structure is the wurtzite's own cell, relaxed with each column's mean buckling held at zero, so it needn't be a minimum. Rock salt and zinc blende have a quasi-random arrangement of their own. Two cells' levels are lined up by the mean electrostatic potential at their N atoms. There is no vibrational, surface or interface energy.", "known_errors": ["The checks against measurements give mean differences, for r²SCAN+rVV10 unless another method is named. Our marks were set beforehand. A value's is in brackets, and changes between compositions or stresses have to be within 50% of their size, with 80% going the right way.", "The lattice constant a, against AlScN and GaScN films: 0.8% off on 13 values (mark 1%); the changes are 31% off; 9 of 9 go the right way. This met our marks.", "The ratio c/a, against AlScN, AlBN, GaScN and ZnMgO films: 0.9% off on 20 values (mark 1.5%); the changes are 33% off; 12 of 12 go the right way. This met our marks.", "The HSE06 gap, against AlScN, AlBN, AlYN and ZnMgO films: 12% off on 13 values (mark 10%); the changes are 39% off; 7 of 8 go the right way. This missed our marks.", "The dopant's share past which rock salt is lower than wurtzite, against where it first appears in films: 33% off on 4 values (mark 25%). This missed our marks. It's 49% against 35 to 40% in AlScN, 37% against 58% in ZnMgO, and 19% against 30% in AlCrN.", "Other dopants weren't checked, nor the effects of vacancies or strain.", "VASP's r²SCAN+rVV10 differs by 1% on 7 energies (of 339 meV per formula unit on average).", "In undoped crystals, on 33 energies (of 350 meV per formula unit on average), the differences from the RPA are 3% for r²SCAN+rVV10, 5% for r²SCAN, 9% for PBEsol, 6% for LDA and 4% for HSE06.", "A doped cell's stress-free phases are searched twice, the second time harder. So a lower form may remain.", "Another quasi-random arrangement of the dopants changed 36 energies between phases by 5% on average, and 27 meV per formula unit at most."], "energy_over_the_wurtzite_phase_meV_per_formula_unit": {"layered hexagonal (held flat)": {"r²SCAN+rVV10": 430.0, "r²SCAN": 436.0, "PBEsol": 405.2, "LDA": 420.7, "HSE06": 431.5, "methods_agree_on_the_sign": "yes"}, "rock salt": {"r²SCAN+rVV10": 763.0, "r²SCAN": 817.0, "PBEsol": 724.3, "LDA": 739.5, "HSE06": 826.9, "methods_agree_on_the_sign": "yes"}, "zinc blende": {"r²SCAN+rVV10": 37.5, "r²SCAN": 37.7, "PBEsol": 33.6, "LDA": 33.4, "HSE06": 42.6, "methods_agree_on_the_sign": "yes"}}, "lowest_of_these": {"r²SCAN+rVV10": "wurtzite", "r²SCAN": "wurtzite", "PBEsol": "wurtzite", "LDA": "wurtzite", "HSE06": "wurtzite"}, "changes": {"from": "GaN, stress-free", "the layered hexagonal (held flat) phase's energy over the wurtzite phase's, in meV per formula unit": {"r²SCAN+rVV10": -60.2, "r²SCAN": -59.4, "PBEsol": -62.9, "LDA": -66.3, "HSE06": -58.2, "methods_agree_on_the_sign": "yes"}, "the rock salt phase's energy over the wurtzite phase's, in meV per formula unit": {"r²SCAN+rVV10": -128.3, "r²SCAN": -130.1, "PBEsol": -136.2, "LDA": -141.1, "HSE06": -128.2, "methods_agree_on_the_sign": "yes"}, "the zinc blende phase's energy over the wurtzite phase's, in meV per formula unit": {"r²SCAN+rVV10": 23.8, "r²SCAN": 23.7, "PBEsol": 22.0, "LDA": 22.6, "HSE06": 23.7, "methods_agree_on_the_sign": "yes"}, "the wurtzite phase's gap, in eV": {"r²SCAN+rVV10": -0.4, "r²SCAN": -0.39, "PBEsol": -0.38, "LDA": -0.41, "HSE06": -0.36, "methods_agree_on_the_sign": "yes"}, "the wurtzite phase's last filled and first empty levels, in eV": {"HSE06": [0.11, -0.25]}}, "phases": {"wurtzite": {"search": "PET-MAD relaxed 51 starts, of which 51 kept this phase, and r²SCAN+rVV10 refined 2.", "r²SCAN+rVV10": {"a_A": 3.227, "c_A": 5.217, "c_over_a": 1.617, "mean_u": 0.3786, "least_and_most_buckling_of_a_column_A": [0.41, 0.71], "volume_per_cation_site_A3": 23.52, "by_element": {"Ga": {"coordination": 4.0, "bond_A": 1.951, "bader_charge_e": 1.66}, "Sr": {"coordination": 4.0, "bond_A": 2.367, "bader_charge_e": 1.44}, "Hf": {"coordination": 4.0, "bond_A": 2.042, "bader_charge_e": 2.35}, "N": {"coordination": 3.9, "bond_A": 1.956, "bader_charge_e": -1.68}}}, "r²SCAN": {"a_A": 3.234, "c_A": 5.228}, "PBEsol": {"a_A": 3.231, "c_A": 5.226}, "LDA": {"a_A": 3.201, "c_A": 5.179}, "gap_eV": {"r²SCAN+rVV10": 1.97, "r²SCAN": 1.97, "PBEsol": 1.51, "LDA": 1.72, "HSE06": 2.9}}, "layered hexagonal (held flat)": {"r²SCAN+rVV10": {"a_A": 3.359, "c_A": 4.719, "c_over_a": 1.405, "mean_u": 0.5, "least_and_most_buckling_of_a_column_A": [0.0, 0.0], "volume_per_cation_site_A3": 23.06, "by_element": {"Ga": {"coordination": 3.6, "bond_A": 1.951, "bader_charge_e": 1.69}, "Sr": {"coordination": 4.7, "bond_A": 2.351, "bader_charge_e": 1.41}, "Hf": {"coordination": 4.6, "bond_A": 2.096, "bader_charge_e": 2.39}, "N": {"coordination": 3.5, "bond_A": 1.957, "bader_charge_e": -1.71}}}, "r²SCAN": {"a_A": 3.358, "c_A": 4.772}, "PBEsol": {"a_A": 3.365, "c_A": 4.725}, "LDA": {"a_A": 3.336, "c_A": 4.673}, "gap_eV": {"r²SCAN+rVV10": 1.73, "r²SCAN": 1.71, "PBEsol": 1.28, "LDA": 1.53, "HSE06": 2.53}, "last_filled_and_first_empty_levels'_shifts_from_the_wurtzite_phase_eV": {"HSE06": [0.32, -0.05]}}, "rock salt": {"search": "PET-MAD relaxed 51 starts, of which 50 kept this phase, and r²SCAN+rVV10 refined 2.", "r²SCAN+rVV10": {"a_A": 4.282, "volume_per_cation_site_A3": 19.63, "by_element": {"Ga": {"coordination": 5.7, "bond_A": 2.112, "bader_charge_e": 1.73}, "Hf": {"coordination": 6.0, "bond_A": 2.185, "bader_charge_e": 2.46}, "Sr": {"coordination": 6.0, "bond_A": 2.385, "bader_charge_e": 1.42}, "N": {"coordination": 5.7, "bond_A": 2.119, "bader_charge_e": -1.74}}}, "r²SCAN": {"a_A": 4.293}, "PBEsol": {"a_A": 4.29}, "LDA": {"a_A": 4.252}, "gap_eV": {"r²SCAN+rVV10": 1.04, "r²SCAN": 1.02, "PBEsol": 0.5, "LDA": 0.53, "HSE06": 1.78}, "last_filled_and_first_empty_levels'_shifts_from_the_wurtzite_phase_eV": {"HSE06": [0.05, -1.07]}}, "zinc blende": {"search": "PET-MAD relaxed 51 starts, of which 51 kept this phase, and r²SCAN+rVV10 refined 2.", "r²SCAN+rVV10": {"a_A": 4.55, "volume_per_cation_site_A3": 23.54, "by_element": {"Ga": {"coordination": 4.0, "bond_A": 1.952, "bader_charge_e": 1.64}, "Hf": {"coordination": 4.0, "bond_A": 2.041, "bader_charge_e": 2.32}, "Sr": {"coordination": 4.0, "bond_A": 2.341, "bader_charge_e": 1.41}, "N": {"coordination": 3.9, "bond_A": 1.957, "bader_charge_e": -1.66}}}, "r²SCAN": {"a_A": 4.56}, "PBEsol": {"a_A": 4.557}, "LDA": {"a_A": 4.514}, "gap_eV": {"r²SCAN+rVV10": 1.42, "r²SCAN": 1.41, "PBEsol": 1.01, "LDA": 1.22, "HSE06": 2.3}, "last_filled_and_first_empty_levels'_shifts_from_the_wurtzite_phase_eV": {"HSE06": [0.43, -0.17]}}}, "r²SCAN+rVV10_structure_of_the_wurtzite_phase": {"cell_A": [[9.68, 0.0, 0.0], [0.0, 11.177, 0.0], [0.0, 0.0, 10.434]], "fractional_positions": {"Ga": "0.9988 0.0020 0.0009; 0.1652 0.2511 0.9973; 0.0007 0.1670 0.2500; 0.1582 0.4140 0.2471; 0.9986 0.9988 0.5000; 0.1613 0.2543 0.4998; 0.9995 0.1672 0.7490; 0.1618 0.4180 0.7498; 0.9990 0.5000 0.9986; 0.1645 0.7486 0.9997; 0.0032 0.6658 0.2520; 0.1614 0.9159 0.2476; 0.9907 0.4999 0.5040; 0.1581 0.7526 0.5016; 0.9993 0.6648 0.7495; 0.1614 0.9153 0.7588; 0.3324 0.9999 0.9990; 0.5021 0.2481 0.0071; 0.3302 0.1735 0.2455; 0.5042 0.4108 0.2468; 0.5047 0.2479 0.4943; 0.3319 0.1588 0.7556; 0.3319 0.5009 0.0111; 0.4975 0.7494 0.9945; 0.3280 0.6735 0.2486; 0.5026 0.9196 0.2454; 0.5057 0.7518 0.5041; 0.3266 0.6707 0.7481; 0.5006 0.9152 0.7571; 0.6690 0.0004 0.9993; 0.8330 0.2485 0.9985; 0.6704 0.1637 0.2504; 0.8381 0.4115 0.2515; 0.6728 0.9961 0.4996; 0.8335 0.2469 0.5006; 0.6660 0.1574 0.7462; 0.8362 0.4158 0.7511; 0.6695 0.4986 0.0038; 0.8372 0.7529 0.9963; 0.8374 0.9221 0.2521; 0.6790 0.4996 0.5030; 0.8373 0.7534 0.5036; 0.6731 0.6691 0.7503; 0.8370 0.9175 0.7503", "Sr": "0.3387 0.0089 0.4988; 0.4967 0.4101 0.7519", "Hf": "0.3273 0.5009 0.4809; 0.6675 0.6713 0.2491", "N": "0.9993 0.0037 0.1870; 0.1620 0.2518 0.1832; 0.0002 0.1652 0.4388; 0.1460 0.4172 0.4334; 0.0010 0.0020 0.6893; 0.1677 0.2503 0.6899; 0.9997 0.1672 0.9368; 0.1681 0.4187 0.9395; 0.9975 0.5013 0.1863; 0.1639 0.7488 0.1862; 0.9959 0.6626 0.4399; 0.1408 0.9047 0.4280; 0.9987 0.4986 0.6910; 0.1611 0.7530 0.6900; 0.9993 0.6655 0.9377; 0.1623 0.9149 0.9473; 0.3318 0.0020 0.1931; 0.5048 0.2452 0.1924; 0.3298 0.2094 0.4221; 0.5158 0.4180 0.4414; 0.3292 0.9917 0.7248; 0.4973 0.2118 0.6726; 0.3340 0.1696 0.9444; 0.4993 0.4179 0.9785; 0.3307 0.5011 0.2054; 0.4912 0.7519 0.1820; 0.3328 0.6801 0.4362; 0.5325 0.9007 0.4243; 0.3028 0.5155 0.6697; 0.5003 0.7479 0.6922; 0.3314 0.6647 0.9381; 0.5028 0.9159 0.9452; 0.6709 0.9998 0.1856; 0.8345 0.2484 0.1872; 0.6706 0.1622 0.4366; 0.8350 0.4113 0.4374; 0.6693 0.9915 0.6889; 0.8312 0.2486 0.6890; 0.6662 0.1664 0.9365; 0.8332 0.4152 0.9399; 0.6729 0.4967 0.1940; 0.8425 0.7556 0.1865; 0.6719 0.6651 0.4438; 0.8363 0.9165 0.4389; 0.6941 0.5131 0.6830; 0.8378 0.7537 0.6906; 0.6685 0.6667 0.9430; 0.8348 0.9179 0.9381"}}, "run_times": ["one phase's search with PET-MAD, and its r²SCAN+rVV10 relaxations in our DFT code, 6 runs (96 atoms): 131 to 199 s each on 8 vCPUs (AMD EPYC, AMD EPYC 9755, Intel Xeon).", "one route's r²SCAN+rVV10 relaxations and elastic bands in our DFT code, with starts and steps from PET-MAD (96 atoms): 897 s on 8 vCPUs (AMD EPYC 9755).", "r²SCAN+rVV10 single points in our DFT code, with a search for lower electronic states and Bader charges (96 atoms): 944 s on 8 vCPUs (AMD EPYC 9755).", "the phases, bands and saddle relaxed again in r²SCAN, in our DFT code, with steps from PET-MAD (96 atoms): 860 s on 8 vCPUs (AMD EPYC 9755).", "r²SCAN single points in our DFT code, with a search for lower electronic states (96 atoms): 514 s on 8 vCPUs (AMD EPYC 9755).", "the phases, bands and saddle relaxed again in PBEsol, in our DFT code, with steps from PET-MAD (96 atoms): 411 s on 8 vCPUs (AMD EPYC 9755).", "PBEsol single points in our DFT code, with a search for lower electronic states (96 atoms): 187 s on 8 vCPUs (AMD EPYC 9755).", "the phases, bands and saddle relaxed again in LDA, in our DFT code, with steps from PET-MAD (96 atoms): 386 s on 8 vCPUs (AMD EPYC 9755).", "LDA single points in our DFT code, with a search for lower electronic states (96 atoms): 219 s on 8 vCPUs (AMD EPYC 9755).", "HSE06 single points in our DFT code, with a search for lower electronic states (96 atoms): 65 s on one H100."]}